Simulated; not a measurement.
{"formula": "Cu2HgI4", "space_group": "P-42m", "property": "orbital make-up of the electronic states", "method": {"name": "r²SCAN+rVV10, with Löwdin's projections of the states", "program": "our DFT code", "known_error": "In our tests on 61 crystals, our DFT code and VASP agreed within 0.05 eV on a centre and 1 point on a share nine times in ten, but another choice of orbitals often changes a share by 10 to 60% of itself, and typically moves a centre by 0.1 eV, or by 0.3 for an early metal's d and 0.7 for a metal's p."}, "notes": ["Our DFT code projects the states on free atoms' orbitals, made orthogonal by Löwdin's method, and our own script averages over energy, so counts and shares are approximate.", "A shell's centre is the mean energy of the middle 80% of its filled states, over all its element's atoms, and its marks are the means around their 10% and 90% points. Its count includes its share of the bonds, so a formally empty shell has one too.", "Energies are from the valence-band top, and states are counted down to −12 eV, or −17 for Hg 5d and I 5p. A shell may have gaps between its marks, so its centre is a mean and needn't be a level. Weight in a distant band can pull a mark far out, and the centre too.", "The shares of the highest filled and the lowest empty state are means over any states that are degenerate with them. Those within 0.3 eV can differ, since a flatter band nearby can outweigh that state.", "These states are calculated without spin–orbit coupling, which would split Hg 5d and I 5p.", "The remaining notes are on the crystal's structure and ground state.", "r²SCAN binds monovalent Cu in halides too weakly against divalent Cu and the metal, by 0.3 to 0.5 eV for each Cu atom in our tests against measurement. So it makes the real CuCl, CuBr and CuI unstable, and halides with less Cu too stable.", "r²SCAN+rVV10 puts Cu's and Ag's filled d levels too high, so such a compound's gap is typically 1 to 2 eV too narrow, and can close.", "With spin–orbit coupling a gap in r²SCAN+rVV10 is usually too narrow, so it needn't be nearer the real one than the gap without."], "caution": "Some of these results are doubtful; see the notes after them.", "values": {"filled_shells": {"Cu 3d": {"electrons_per_atom": 9.9, "centre_eV": -1.39, "lower_mark_eV": -3.1, "upper_mark_eV": -0.5}, "Hg 5d": {"electrons_per_atom": 10.0, "centre_eV": -7.25, "lower_mark_eV": -7.4, "upper_mark_eV": -6.3}, "I 5p": {"electrons_per_atom": 5.4, "centre_eV": -3.14, "lower_mark_eV": -5.2, "upper_mark_eV": -0.8}}, "shares_within_0.3_eV_of_the_valence_band_top_percent": {"Cu 3d": 54, "I 5p": 44, "Hg 5d": 1, "the rest": 2}, "shares_within_0.3_eV_of_the_conduction_band_bottom_percent": {"I 5p": 36, "Cu 3d": 7, "the rest": 57}, "shares_of_the_highest_filled_state_percent": {"I 5p": 51, "Cu 3d": 46, "Hg 5d": 1, "the rest": 2}, "shares_of_the_lowest_empty_state_percent": {"I 5p": 33, "Cu 3d": 7, "the rest": 60}}, "structure": {"cell": {"a": 6.037, "c": 6.227}, "sites": [["Cu", "2e", 0.5, 0, 0], ["Hg", "1b", 0.5, 0.5, 0.5], ["I", "4n", 0.2308, 0.2308, 0.2371]], "relaxed_in": "r²SCAN+rVV10", "starting_structure": "a calculated one from the Materials Project"}, "ground_state": {"method": "r²SCAN+rVV10", "program": "our DFT code", "energy_above_hull_meV_per_atom": 10, "magnetic_order": "none"}, "notes_on_the_results": {"notes": ["The rest of the states lies in shells that aren't named, such as most elements' outer s, or in no orbital, as between the atoms. At the conduction-band bottom it is so large that the named shells are a poor description. Most metals' empty p shells aren't projected on, so their neighbours' counts and shares take in part of that weight."]}, "run_times": {"this_property": ["Our DFT code, r²SCAN+rVV10 single point with density of states (7 atoms, 5×5×5 k-mesh, 9×9×9 k-mesh for the density of states): 18 s on 16 vCPUs (AMD EPYC)."]}}